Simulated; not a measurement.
{"formula": "Re", "space_group": "P6_3/mmc", "property": "shifts of the vibrations at Γ with pressure", "method": {"name": "harmonic modes at Γ, from force constants by perturbation theory in r²SCAN, in cells with 2% less and more volume, with the shape and atoms relaxed", "program": "The DFT code, with our own scripts for the modes and their slopes", "known_error": "In our only test on a metal, Sb, the slope was nearly twice the measured one, while in 14 insulators without moments, half of 62 measured slopes, all under 10 cm⁻¹ per GPa, were met within 0.4."}, "notes": ["A Grüneisen parameter is −d ln ν/d ln V, and a slope is that times the frequency over the bulk modulus, both at zero pressure and 0 K.", "Under 50 cm⁻¹ neither a Grüneisen parameter nor a slope counts as a value, since a small error in the forces can change them much.", "In our tests, two codes' Grüneisen parameters differed by up to 0.15 for lines above 170 cm⁻¹, and mostly by up to 0.4 for those from 90 to 150, and none under 90 was compared. For a line near 90 cm⁻¹ that pressure softens fast, they were −5.9 and −4.4.", "The k-points can move a metal's low modes far: in our tests a denser mesh raised one by half in one metal, and made a large imaginary one real in another.", "The values leave out spin–orbit coupling."], "caution": "Some of these results are doubtful; see the notes after them.", "structure": {"cell": {"a": 2.758, "c": 4.462}, "sites": [["Re", "2c", "1/3", "2/3", 0.25]], "relaxed_in": "r²SCAN", "starting_structure": "a measured one from the Crystallography Open Database"}, "values": {"highest_mode_slope_cm-1_per_GPa": 0.6, "highest_mode_gruneisen_parameter": 2.1, "least_gruneisen_parameter_of_modes_from_50_cm-1": 2.1, "modes": [{"frequency_cm-1": 40, "symmetry": "B1g", "allowed_in": "neither Raman nor infrared", "gruneisen_parameter": null, "slope_cm-1_per_GPa": null}, {"frequency_cm-1": 115, "symmetry": "E2g", "allowed_in": "Raman", "gruneisen_parameter": 2.1, "slope_cm-1_per_GPa": 0.6}], "bulk_modulus_GPa": 389, "percent_change_of_axes_for_1_percent_of_volume": {"a": 0.34, "c": 0.33}}, "measured": ["Measured: bulk modulus 372 GPa (hcp).", "Measured: bulk modulus 372 GPa (hcp, earlier compression experiment).", "Measured: bulk modulus 362.85 GPa (298 K)."], "ground_state": {"method": "r²SCAN", "program": "dft", "energy_above_hull_meV_per_atom": 0, "magnetic_order": "none"}, "notes_on_the_results": {"notes": ["The line at 40 cm⁻¹ would turn imaginary within the range of volume, so its slope holds only close to the relaxed crystal.", "A separate calculation of its harmonic spectrum, by frozen waves, found no imaginary mode at its own wavevectors.", "The remaining notes are on the crystal's structure and ground state.", "Learned potentials relaxed some other structures of this formula and put them higher, and DFT didn't calculate them, so one may still be lower."]}, "run_times": {"this_property": ["r²SCAN relaxation in a fixed cell, 5 runs (2 atoms, 8,640 k-points, 1 step): 6 to 8 s each on 4 vCPUs (AMD EPYC), summing to 37 s.", "r²SCAN DFPT Γ-point phonons with their ground state, 3 runs (2 atoms, 8,640 k-points): 27 to 72 s each on 16 vCPUs (AMD EPYC), summing to 2.3 min.", "Together these used 39 vCPU-minutes."]}}